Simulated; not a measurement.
{"series": "The Al adatom on Al3Lu (L12)", "what_changes": "the face", "about": "These values are gathered from the members' own records, and the series may have further members that aren't given here. A pair of members is compared in the methods that have both. The methods disagree on it if two put it in opposite orders, each by more than any stated margin, and it's otherwise too close to tell if one is within that margin. Signs are counted likewise. A percentage is null where the mean size is within the margin. Agreement between methods doesn't show that they're right.", "quantities": [{"quantity": "its migration barrier in the easiest direction, in eV", "methods_and_checks": ["Plane-wave DFT, on the structures of each member's meta-GGA, which began from a learned potential's search. PBEsol and RPBE are single points. A migration barrier is the highest saddle of the lowest route found on which the defect advances without end, over the lowest form that has the same atoms, which needn't lie on that route. The faces are bare and relaxed, and are ideal cuts unless a note says otherwise. A plane's energy here is the mean of an ideal cut's two sides, so a single face of another plane can be lower. This method missed its lab check. The main method differed from 11 measured barriers of a metal's own adatom, on faces of Al, Cu, Ir, Rh and W, by 22% on average (9 too high), and gave no value for 1 more. Our limit for passing is 20%. Vacancies, formation energies and compounds' faces are unchecked."], "members": [{"member": "(100)", "note": "Its cell has 80 sites.", "r²SCAN": 0.16, "PBEsol": 0.07, "RPBE": 0.1}, {"member": "(110)", "note": "Its cell has 84 sites. In r²SCAN the Al adatom on (110) forms for under 0.15 eV, so in equilibrium this face wouldn't stay as it was cut.", "r²SCAN": 0.93, "PBEsol": 0.83, "RPBE": 0.76}, {"member": "(111)", "note": "Its cell has 60 sites. In r²SCAN the Al adatom on (111) forms for under 0.15 eV, so in equilibrium this face wouldn't stay as it was cut.", "r²SCAN": 0.79, "PBEsol": 0.71, "RPBE": 0.73}], "agreement": {"margin": 0.05, "all methods": {"on_each_member's_sign": {"agree": 3, "disagree": 0}, "on_each_pair's_order": {"agree": 2, "disagree": 0, "too_close_to_tell": 1}}, "PBEsol against r²SCAN": {"on_each_member's_sign": {"agree": 3, "disagree": 0}, "on_each_pair's_order": {"agree": 3, "disagree": 0}, "mean_difference": -0.09, "mean_absolute_difference_as_percent_of_the_mean_size": 14.4, "mean_absolute_difference_in_changes_between_members_as_percent_of_their_mean_size": 2.6}, "RPBE against r²SCAN": {"on_each_member's_sign": {"agree": 3, "disagree": 0}, "on_each_pair's_order": {"agree": 2, "disagree": 0, "too_close_to_tell": 1}, "mean_difference": -0.0967, "mean_absolute_difference_as_percent_of_the_mean_size": 15.4, "mean_absolute_difference_in_changes_between_members_as_percent_of_their_mean_size": 14.3}}}]}